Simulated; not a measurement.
{"formula": "TiNbCu4", "space_group": "Immm", "property": "electric field gradients and quadrupole couplings", "method": {"name": "r²SCAN", "program": "dft", "known_error": "In our tests on 74 crystals, 83 quadrupole couplings of various elements lay typically 10% from the measured ones, and within 25% four times in five, though small ones can be far off."}, "notes": ["The gradients are for atoms at rest. Vzz is the tensor's principal value of largest size. A coupling is the size of eQVzz/h, for the isotope's tabulated quadrupole moment Q (Stone, IAEA, INDC(NDS)-0833, 2021)."], "caution": "Some of these results are doubtful; see the notes after them.", "structure": {"cell": {"a": 4.245, "b": 5.078, "c": 7.363}, "sites": [["Ti", "2a", 0, 0, 0], ["Nb", "2d", 0.5, 0, 0.5], ["Cu", "8l", 0, 0.2507, 0.3333]], "relaxed_in": "r²SCAN", "starting_structure": "a calculated one from the Alexandria database"}, "values": {"sites": {"Ti": {"Vzz_1e21_V_per_m2": 0.94, "asymmetry": 0.03, "isotope": "49Ti", "quadrupole_coupling_size_MHz": 5.6, "highest_NQR_line_MHz": 1.2}, "Nb": {"Vzz_1e21_V_per_m2": 9.57, "asymmetry": 0.02, "isotope": "93Nb", "quadrupole_coupling_size_MHz": 74.0, "highest_NQR_line_MHz": 12.3}, "Cu": {"Vzz_1e21_V_per_m2": 3.29, "asymmetry": 0.01, "Vzz_axis": "along b (towards a neighbouring Cu)", "isotope": "63Cu", "quadrupole_coupling_size_MHz": 17.5, "highest_NQR_line_MHz": 8.75}}}, "ground_state": {"method": "r²SCAN", "program": "dft", "energy_above_hull_meV_per_atom": 5, "magnetic_order": "none"}, "notes_on_the_results": {"notes": ["Among the atoms of Cu, Vzz lies along 2 different directions.", "By Löwdin's projections, Cu's d orbitals hold 9.69 electrons, and dxy + dx²−y² − (dxz + dyz)/2 − dz² is −0.04, with z along the axis of Vzz. These counts move charge from anions to cations, so they compare only between sites with like neighbours, and to about 0.03 electron. A positive imbalance makes Vzz more positive, but uneven p orbitals, which aren't counted, often outweigh it.", "At Ti and Nb, a coarser mesh of k-points may change the gradient by up to a quarter, or by 0.04 × 10²¹ V/m² where it is small."]}, "run_times": {"this_property": ["r²SCAN single point with electric field gradients, 2 runs (6 atoms): 12 s (3,072 k-points) and 23 s (5,120 k-points) on 16 vCPUs (AMD EPYC).", "r²SCAN single point (6 atoms, 1,152 k-points): 27 s on 4 vCPUs (AMD EPYC).", "Together these used 11 vCPU-minutes."]}}